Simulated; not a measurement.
{"material": "amorphous SiO₂/largely crystalline HfO₂ with an oxide layer of 75% Sc and 25% Gd", "family": "dipole layers between amorphous silica and largely crystalline hafnia", "design": {"dopant": "Sc", "codopant": "Gd", "share": 25}, "added_cations_1e14_per_cm2": {"Gd": 1.81, "Sc": 5.44}, "method": "Learned potentials made this structure. NEP89 quenched the two films, and PET-MAD relaxed them, and then, with every mass set to 25 u, melted the middle of the stack at 5000 K, held it at 3200 K for 4.5 ps, cooled it to 1400 K in 9 ps and then to 100 K, and relaxed it. r²SCAN in VASP at 420 eV (PAW, Γ point, dipole correction) then relaxed it for up to 12 steps, towards 0.12 eV/Å. Atoms tagged 0 stayed where the potentials put them, and those tagged 2 moved as one body. A threshold shift is the vacuum step of a blank, which is the same stack with a layer of HfO₂, less this stack's. The learned potential is poor for open 4f shells, so it melted Y in place of Gd, and only the DFT relaxation tells the two apart. There Gd is trivalent, with its 4f electrons held in the core, so their levels are left out of the gap. Our DFT code has no PAW file of Eu, Gd or Yb with 4f in the core, so VASP calculated these cells. The undoped ones are our DFT code's.", "check_against_measurements": "This method missed its check: for six elements, differences between mean shifts were 0.32 V off, where 0.25 was allowed and predicting no change gives 0.44. That supports a large change's direction, and not its size. The other quantities are unchecked. Measured with Gd alone, in other stacks: about −0.35 V from a cap of unknown dose, though +0.11 V without the gate's silicon overlayer (Caraveo-Frescas et al., Applied Physics Letters, 2012). Measured with Sc alone, in other stacks: −0.05 V for a whole film of its oxide, with fixed charge taken out (Adachi et al., ECS Transactions 11(4), 157, 2007).", "limits": "There is no silicon channel, gate metal or fixed charge, and the layer was put at the interface by hand. The potentials have no explicit long-range electrostatics. PET-MAD's energies favour large dipoles more than r²SCAN's do, so it probably exaggerates differences between layers. The slab's free faces can set its gap. The melt's height is fixed by an assumed volume for each oxide, which the added thickness mostly repeats.", "note": "This is one small glass. Its step scatters from glass to glass by 0.6 to 1.2 V, depending on the layer, so only the mean of many is a prediction. A state's shares are of its weight inside VASP's PAW spheres, and another division would give other shares.", "zero_of_the_shifts": "The blank only adds HfO₂ to HfO₂, which should shift nothing, yet its vacuum step lies 0.26 ± 0.05 V from that of the stack with no layer, for an unknown cause. So the zero of these shifts is unsure by about that much, and those from the blank were mostly more negative than the measured ones.", "threshold_shift_of_all_cells_V": {"mean": -0.302, "standard_error": 0.073, "cells": 128, "mean_from_the_stack_with_no_layer": -0.037}, "r2SCAN": {"vacuum_step_hafnia_less_silica_eV": -1.369, "slab_gap_eV": 4.346, "highest_filled_state_shares": {"O": 0.98, "Si": 0.01, "Hf": 0.0, "Sc": 0.01, "Gd": 0.0}, "lowest_empty_state_shares": {"O": 0.14, "Si": 0.0, "Hf": 0.79, "Sc": 0.08, "Gd": 0.0}, "threshold_shift_V": -0.191, "largest_force_left_eV_per_angstrom": 0.236, "dopants": {"Gd": {"effective_coordination_number": 5.23, "oxygen_bond_angstrom": 2.309, "share_of_its_oxygens_on_Si": 0.38, "share_of_its_oxygens_on_Hf": 0.62}, "Sc": {"effective_coordination_number": 5.27, "oxygen_bond_angstrom": 2.099, "share_of_its_oxygens_on_Si": 0.31, "share_of_its_oxygens_on_Hf": 0.69}}, "Si_O_Si_bridges": 43, "oxygens_on_one_Si": 10, "O_O_bonds": 0}, "structure_from_the_learned_potentials": {"cell_angstrom": [10.5, 10.5, 29.0], "elements": "O O Si O O O O Si Si O O Si O O O Si O O Si Si Si O O Si O O O Si O O Si Si O O O O O Si Si O O O Si Si O O Si O O Si O O O O O O O O O Si O Si Si O O O O Si Si O O Si O Hf O Hf O Hf Hf O O Hf Hf O O O O Hf O O O O O O O Hf O Hf O Hf O Hf O O Hf O O Hf O O O Hf O Hf O O O O O Hf O O O Hf O O O O Hf Hf O Hf Hf Hf O O O Hf O O O O O Hf Sc O Sc O O Sc O O O O O Gd O O O Sc Gd Sc Sc O", "tags": "01110100010100111001001000001100110001001010111011101010000110101111011111221112112122221122211211111212211122222222111112111212122112122221122211111111111111111111", "positions_angstrom": [[2.293, 9.936, 7.368], [8.335, 2.978, 11.946], [4.872, 8.714, 14.603], [2.858, 5.421, 10.902], [10.026, 10.475, 7.573], [6.194, 9.604, 10.747], [7.614, 9.796, 6.264], [3.198, 8.731, 6.774], [0.568, 2.601, 8.841], [4.099, 1.859, 13.004], [9.346, 1.275, 5.476], [4.15, 0.324, 12.282], [1.461, 1.271, 8.849], [9.196, 4.045, 5.608], [5.798, 3.693, 12.012], [6.942, 6.391, 9.822], [8.025, 8.714, 12.425], [6.15, 9.936, 8.42], [1.002, 10.329, 8.268], [7.326, 4.271, 11.871], [3.392, 6.002, 7.65], [3.493, 7.612, 7.926], [7.668, 4.987, 13.277], [0.441, 7.893, 5.973], [5.853, 1.203, 6.458], [0.282, 7.858, 7.615], [1.754, 5.787, 7.716], [6.083, 5.442, 6.915], [7.996, 7.656, 9.868], [5.184, 1.087, 11.108], [0.398, 6.431, 8.425], [9.341, 2.633, 6.397], [7.516, 4.978, 10.435], [3.619, 3.008, 10.597], [2.081, 8.043, 5.702], [0.166, 2.857, 7.299], [4.703, 9.292, 6.292], [2.94, 4.232, 9.836], [6.062, 10.117, 6.804], [10.09, 9.16, 5.392], [3.029, 4.983, 14.655], [6.029, 2.026, 8.919], [1.515, 5.31, 14.061], [9.2, 10.286, 6.168], [0.912, 9.548, 9.728], [1.469, 3.799, 9.405], [1.641, 9.374, 11.16], [9.614, 5.577, 7.83], [0.7, 9.146, 12.474], [4.719, 2.601, 11.646], [9.802, 2.526, 9.822], [6.267, 6.156, 8.358], [5.745, 7.426, 14.226], [4.55, 5.86, 6.449], [2.796, 10.49, 11.501], [10.116, 6.56, 5.462], [7.469, 5.895, 6.142], [5.995, 3.833, 6.919], [8.076, 2.392, 7.377], [6.338, 0.468, 9.737], [4.627, 9.719, 13.307], [9.087, 5.544, 6.253], [8.971, 1.761, 10.967], [3.85, 4.76, 8.62], [2.476, 7.976, 11.072], [1.353, 6.307, 12.739], [6.09, 7.021, 11.099], [1.759, 6.545, 11.183], [6.465, 2.39, 7.401], [9.818, 0.898, 11.991], [0.566, 6.483, 10.037], [7.121, 8.364, 11.143], [6.17, 4.601, 19.792], [7.949, 0.411, 19.458], [4.552, 0.548, 21.598], [8.044, 1.81, 23.177], [1.477, 10.239, 17.704], [2.861, 8.72, 18.272], [0.988, 6.058, 19.341], [6.29, 2.961, 23.606], [9.981, 8.547, 15.059], [7.119, 6.184, 14.986], [9.79, 4.396, 22.075], [9.653, 6.908, 18.598], [4.551, 5.798, 21.593], [9.796, 0.52, 23.551], [1.04, 0.554, 21.594], [4.546, 7.058, 23.174], [0.767, 2.188, 18.408], [10.028, 2.517, 16.135], [9.799, 8.211, 23.604], [8.047, 8.526, 21.791], [4.548, 8.525, 21.786], [4.479, 9.982, 18.038], [1.067, 4.726, 17.876], [4.544, 1.81, 23.177], [2.814, 1.824, 19.796], [4.504, 6.013, 19.274], [1.462, 7.39, 17.489], [6.629, 3.122, 18.272], [2.598, 2.476, 16.41], [1.041, 1.811, 23.176], [8.421, 0.864, 14.438], [1.04, 3.278, 21.785], [1.043, 7.061, 23.171], [2.722, 9.812, 19.982], [7.737, 7.443, 16.496], [1.079, 1.244, 16.296], [6.3, 0.52, 23.549], [4.543, 3.272, 21.782], [2.793, 5.768, 23.536], [9.796, 9.648, 22.078], [8.039, 5.804, 21.594], [2.792, 4.391, 22.072], [8.041, 3.277, 21.787], [1.035, 5.801, 21.591], [4.332, 7.42, 17.596], [2.795, 4.656, 19.936], [0.623, 4.019, 13.853], [9.816, 7.07, 16.408], [2.807, 7.165, 19.657], [2.794, 8.208, 23.602], [6.372, 1.78, 19.758], [2.643, 3.31, 18.394], [9.831, 4.708, 19.939], [6.294, 5.768, 23.55], [3.357, 8.214, 15.093], [6.294, 8.21, 23.608], [4.604, 0.835, 19.507], [6.299, 9.644, 22.08], [8.052, 0.553, 21.596], [1.124, 0.595, 19.545], [8.023, 5.919, 19.422], [6.292, 4.395, 22.077], [8.008, 4.625, 17.928], [9.791, 2.962, 23.604], [2.794, 0.519, 23.545], [8.045, 7.058, 23.178], [2.792, 2.96, 23.602], [6.368, 7.071, 19.14], [9.82, 10.156, 19.906], [1.046, 8.528, 21.78], [9.79, 5.77, 23.546], [2.797, 9.644, 22.077], [9.803, 3.556, 17.924], [7.828, 0.902, 10.252], [1.359, 8.642, 14.347], [7.624, 10.106, 17.631], [6.435, 2.316, 16.329], [6.175, 8.647, 17.757], [6.288, 9.771, 19.938], [4.596, 2.559, 18.17], [5.914, 4.972, 15.791], [9.092, 5.45, 15.484], [8.454, 2.144, 18.523], [4.49, 3.412, 15.676], [3.82, 4.922, 17.556], [5.723, 9.574, 15.696], [1.12, 6.462, 15.203], [7.176, 0.519, 15.883], [9.191, 3.32, 14.276], [2.987, 6.39, 16.248], [9.32, 9.955, 13.267], [1.321, 0.068, 14.788]]}, "structure_after_r2SCAN": {"cell_angstrom": [10.5, 10.5, 29.0], "elements": "O O Si O O O O Si Si O O Si O O O Si O O Si Si Si O O Si O O O Si O O Si Si O O O O O Si Si O O O Si Si O O Si O O Si O O O O O O O O O Si O Si Si O O O O Si Si O O Si O Hf O Hf O Hf Hf O O Hf Hf O O O O Hf O O O O O O O Hf O Hf O Hf O Hf O O Hf O O Hf O O O Hf O Hf O O O O O Hf O O O Hf O O O O Hf Hf O Hf Hf Hf O O O Hf O O O O O Hf Sc O Sc O O Sc O O O O O Gd O O O Sc Gd Sc Sc O", "tags": "01110100010100111001001000001100110001001010111011101010000110101111011111221112112122221122211211111212211122222222111112111212122112122221122211111111111111111111", "positions_angstrom": [[2.293, 9.936, 7.368], [8.093, 2.887, 11.754], [4.707, 8.466, 14.41], [2.836, 5.38, 10.91], [10.026, 10.475, 7.573], [6.105, 9.587, 10.742], [7.614, 9.796, 6.264], [3.198, 8.731, 6.774], [0.568, 2.601, 8.841], [4.104, 1.757, 12.952], [9.346, 1.275, 5.476], [4.172, 0.212, 12.167], [1.461, 1.271, 8.849], [9.196, 4.045, 5.608], [5.627, 3.724, 11.854], [6.934, 6.417, 9.8], [7.98, 8.733, 12.398], [6.15, 9.936, 8.42], [1.002, 10.329, 8.268], [7.176, 4.237, 11.732], [3.392, 6.002, 7.65], [3.493, 7.612, 7.926], [7.505, 4.891, 13.16], [0.441, 7.893, 5.973], [5.853, 1.203, 6.458], [0.282, 7.858, 7.615], [1.754, 5.787, 7.716], [6.083, 5.442, 6.915], [7.966, 7.694, 9.846], [5.165, 1.071, 11.028], [0.398, 6.431, 8.425], [9.341, 2.633, 6.397], [7.49, 4.981, 10.35], [3.49, 2.924, 10.546], [2.081, 8.043, 5.702], [0.166, 2.857, 7.299], [4.703, 9.292, 6.292], [2.906, 4.216, 9.813], [6.062, 10.117, 6.804], [10.09, 9.16, 5.392], [2.884, 4.832, 14.37], [6.029, 2.026, 8.919], [1.386, 5.191, 13.795], [9.2, 10.286, 6.168], [0.889, 9.519, 9.673], [1.426, 3.834, 9.38], [1.657, 9.336, 11.067], [9.614, 5.577, 7.83], [0.631, 9.037, 12.268], [4.625, 2.55, 11.563], [9.773, 2.517, 9.777], [6.267, 6.156, 8.358], [5.516, 7.106, 14.133], [4.55, 5.86, 6.449], [2.78, 10.477, 11.418], [10.116, 6.56, 5.462], [7.469, 5.895, 6.142], [5.995, 3.833, 6.919], [8.076, 2.392, 7.377], [6.331, 0.448, 9.721], [4.593, 9.546, 13.143], [9.087, 5.544, 6.253], [8.926, 1.729, 10.886], [3.85, 4.76, 8.62], [2.557, 7.976, 10.941], [1.353, 6.441, 12.669], [6.071, 7.012, 11.081], [1.792, 6.575, 11.11], [6.465, 2.39, 7.401], [9.815, 1.034, 12.002], [0.563, 6.496, 10.026], [7.082, 8.37, 11.133], [5.856, 4.472, 19.428], [7.66, 0.352, 19.083], [4.235, 0.444, 21.206], [7.727, 1.706, 22.785], [1.196, 10.082, 17.366], [2.58, 8.585, 17.955], [0.736, 5.925, 19.024], [5.973, 2.857, 23.214], [9.788, 8.306, 14.847], [6.899, 5.883, 14.95], [9.473, 4.291, 21.683], [9.412, 6.787, 18.344], [4.234, 5.694, 21.201], [9.48, 0.415, 23.16], [0.724, 0.449, 21.202], [4.229, 6.953, 22.783], [0.463, 2.059, 18.056], [9.858, 2.422, 15.796], [9.483, 8.107, 23.212], [7.73, 8.422, 21.399], [4.232, 8.42, 21.394], [4.157, 9.881, 17.693], [0.786, 4.614, 17.532], [4.228, 1.706, 22.786], [2.519, 1.698, 19.398], [4.231, 5.882, 18.975], [1.185, 7.266, 17.195], [6.317, 3.034, 17.821], [2.296, 2.304, 16.058], [0.725, 1.706, 22.784], [8.29, 0.778, 14.255], [0.724, 3.173, 21.393], [0.726, 6.957, 22.779], [2.407, 9.694, 19.626], [7.54, 7.18, 16.346], [0.791, 1.072, 15.994], [5.984, 0.416, 23.157], [4.227, 3.168, 21.391], [2.476, 5.664, 23.145], [9.48, 9.543, 21.686], [7.723, 5.699, 21.202], [2.476, 4.287, 21.68], [7.724, 3.172, 21.395], [0.718, 5.697, 21.199], [4.081, 7.293, 17.331], [2.457, 4.516, 19.594], [0.492, 3.972, 13.331], [9.637, 6.867, 16.188], [2.521, 7.04, 19.341], [2.477, 8.104, 23.211], [6.07, 1.689, 19.315], [2.344, 3.19, 18.03], [9.525, 4.567, 19.58], [5.978, 5.664, 23.158], [3.15, 8.075, 14.85], [5.977, 8.105, 23.216], [4.309, 0.751, 19.12], [5.983, 9.539, 21.688], [7.735, 0.448, 21.204], [0.826, 0.47, 19.172], [7.743, 5.81, 19.067], [5.976, 4.291, 21.685], [7.717, 4.513, 17.606], [9.475, 2.858, 23.212], [2.477, 0.414, 23.153], [7.729, 6.954, 22.787], [2.476, 2.855, 23.21], [6.079, 6.946, 18.897], [9.515, 10.082, 19.544], [0.729, 8.423, 21.389], [9.474, 5.665, 23.155], [2.48, 9.539, 21.686], [9.515, 3.467, 17.537], [7.865, 0.765, 10.178], [1.163, 8.354, 14.122], [7.433, 9.909, 17.346], [6.14, 2.03, 15.989], [5.9, 8.538, 17.559], [5.986, 9.688, 19.554], [4.282, 2.444, 17.75], [5.726, 4.604, 15.752], [8.918, 5.203, 15.314], [8.136, 2.024, 18.056], [4.228, 3.071, 15.27], [3.509, 4.816, 17.306], [5.548, 9.308, 15.508], [0.913, 6.209, 15.016], [6.977, 0.3, 15.595], [9.093, 3.173, 13.929], [2.799, 6.199, 16.014], [9.36, 9.958, 13.205], [0.872, -0.123, 14.485]]}, "run_times": ["melt and quench of 2 cells with the learned potential PET-MAD, 64 runs (164 atoms): 2,049 to 6,253 s each on 4 vCPUs (AMD EPYC, Intel Xeon).", "r²SCAN relaxation in VASP, 128 runs (164 atoms): 1,185 to 4,456 s each on 16 vCPUs (AMD EPYC, Intel Xeon).", "HSE06 single point in VASP, 4 runs (164 atoms): 1,251 to 1,996 s each on 16 vCPUs (AMD EPYC, Intel Xeon)."]}